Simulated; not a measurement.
{"formula": "Fe3RhPd2", "space_group": "Cmmm", "property": "optical response and colour of a metal", "method": {"name": "r²SCAN", "program": "dft", "known_error": "In our tests on 21 metals, its reflectance near 633 nm missed the measured one by 4 percentage points in the median, but by 19 to 28 in copper, TiN and AuAl₂, and in an earlier test by 38 in VN."}, "notes": ["The spectrum is that of independent particles, without local fields or spin–orbit coupling. The free electrons' damping isn't calculated, but taken as 0.1 eV. The transitions between bands are smeared by 0.1 eV, and their lifetimes, which would smooth peaks and dips, are left out.", "A reflectance is a flat surface's at normal incidence, and the colour is that of its mirror reflection in daylight. They and ε are means over polarisations. The film is free-standing and has that mean ε, and the sunlight is AM1.5G. The sphere is far smaller than the wavelength, and a value for a range is a mean over photon energy.", "These are the figures of the magnetic order that is given, and can change much with that order. The plasma energy and colour can be far off if the moments are false.", "The lowest plasmon is taken as the first energy at which ε₁ rises through zero with an ε₂ under 2, or under 5 if that zero is sharp.", "The remaining notes are on the crystal's structure and ground state.", "r²SCAN puts the magnetic metals Cr, Fe and Co too low in energy beside many of their compounds, so one that has been made can seem unstable, most of all where that element is among its competing phases.", "r²SCAN can give a metal moments that are too large, or that the real one lacks, and can choose the wrong order."], "caution": "The crystal's structure or ground state is in some doubt; see the notes after the results.", "values": {"unscreened_plasma_energy_of_free_electrons_eV": 5.87, "least_unscreened_plasma_energy_over_polarisations_eV": 5.51, "polarisation_of_plasmon_and_onset": "along c", "lowest_plasmon_eV": null, "interband_onset_eV": null, "reflectance_percent": {"450 nm": 60, "550 nm": 60, "633 nm": 60, "650 nm": 60}, "permittivity_at_633_nm": {"ε1": -1.6, "ε2": 28}, "interband_ε2": {"0.5 eV": 34, "0.75 eV": 18, "1 eV": 16, "1.25 eV": 22, "1.5 eV": 28, "2 eV": 28, "3 eV": 16, "5 eV": 6.4}, "plasmonic_quality_−ε1/ε2_at_633_nm": 0.06, "colour_CIELAB": {"L*": 82, "a*": 0, "b*": 1, "C*": 1}, "sunlight_absorbed_by_an_opaque_piece_percent": 37, "daylight_through_a_10_nm_film_percent": 17, "width_of_hyperbolic_range_eV": 0.0, "absorption_of_a_small_sphere_in_water_um2_per_um3": {"400 to 700 nm": 12, "700 to 1350 nm": 5.3}, "mean_interband_ε2_from_800_to_2500_nm": 21}, "structure": {"cell": {"a": 3.926, "b": 11.714, "c": 3.556}, "sites": [["Fe", "2a", 0, 0, 0], ["Fe", "4i", 0, 0.3374, 0], ["Rh", "2c", 0.5, 0, 0.5], ["Pd", "4j", 0, 0.1685, 0.5]], "relaxed_in": "r²SCAN", "starting_structure": "a calculated one from the Alexandria database"}, "ground_state": {"method": "r²SCAN", "program": "dft", "energy_above_hull_meV_per_atom": 59, "magnetic_order": "ferromagnetic"}, "notes_on_the_results": {"notes": ["The free electrons' plasma energy is 5.87 eV (5.9 along a, 5.5 along b and 6.2 along c). The plasmon is given for light polarised along c, where the crystal conducts best. That polarisation's ε₁ first rises through zero at 1.70 eV, but with an ε₂ of 23 that is too damped to count as a plasmon. That polarisation has no plasmon up to 24 eV.", "Up to 8 eV, the mean ε₂ of the transitions between bands has a local peak of 29 at 1.7 eV. For light polarised along c, the ε₂ of the transitions between bands is already over 1 at 0.3 eV, the lowest energy that is looked at, so no onset is given.", "At 633 nm, depending on the polarisation, it reflects 61% along a, 61% along b and 58% along c, a contrast of 4 points by the unrounded values.", "The absorption of a small sphere of it in water has no strong, clear peak between 0.5 and 5 eV, but rises to 84 μm² per μm³ by 5 eV. The sphere's plasmon needs ε₁ near −3.5 and a small ε₂.", "From 1.16 eV to 1.70 eV, ε₁ is negative for one polarisation and positive for another, and that is the widest of several such stretches. But to count as hyperbolic it has to be larger in size than ε₂ in both, and no such range is 0.05 eV wide. Within that stretch it comes nearest at 1.28 eV, where ε is 4.8 + 26i along a, 3.7 + 27i along b and −3.5 + 19i along c.", "The remaining notes are on the crystal's structure and ground state.", "The ground state leaves out spin–orbit coupling, which is strong on Rh, and can change or remove the moments, and with them the order and any gap."]}, "run_times": {"this_property": ["r²SCAN single point with independent-particle optics (6 atoms, 1,080 k-points, 540-point k-mesh for the optics, 115 bands, k·p interpolation between the k-points, spin-polarised): 3.3 min on 4 vCPUs (AMD EPYC)."]}}